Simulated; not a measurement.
{"property": "XPS core-level shifts at a defect", "host": "4H-SiC", "formula": "SiC", "space_group": "P6_3mc", "defect": "an interstitial Ru", "symbol": "Ru_i(+2)", "charge": 2, "series": ["Core-level shifts of Ru in 4H-SiC", "Core-level shifts of the host's atoms around an interstitial guest in 4H-SiC"], "method": "Every value is calculated by DFT, and not measured, in the plane-wave PAW program VASP 6.6.1. The cell has 160 sites, on a lattice from r²SCAN in our DFT code, with one mean-value k-point, a cutoff of 410 eV and the PAW files C, Ru_pv and Si_GW. The start is the lowest state of this charge in an earlier search of many sites, shapes and spins, in r²SCAN and HSE06. Its relaxation is in the meta-GGA r²SCAN, as a closed shell. That state's bonds, charges and core levels are used to choose at most three atoms, within 5.5 Å of the defect. On that structure, r²SCAN, the screened hybrid HSE06 and the GGA PBEsol give each one's binding energy as the difference of two total energies (ΔSCF), without and with a whole core hole. Its electron leaves the cell, the valence electrons relax, and the atoms and the other core electrons are held. The hole has no spin, and there is no spin–orbit coupling. Such an energy holds a constant of the PAW file, so only its shift is given, from a reference in the same supercell. Our own code aligns each cell with the perfect one by its far atoms' core levels, and takes out the potential of a charged defect's images, as Kumagai and Oba's point charges (Phys. Rev. B 89, 195205) in the crystal's calculated static permittivity. Bader charges are from critic2, with the smooth valence density summed in the whole density's basins, so they can differ from all-electron ones. The warm-ups start from neutral atoms' density, which in a charged cell draws a harmless warning from VASP's mixer (BRMIX).", "definitions": "A positive shift is to a higher binding energy. It's that between two peaks of one sample, with one Fermi level, in the limit of few defects. A defect that moves the Fermi level also moves all the peaks together, which isn't counted. A charged defect's own potential is counted, with no screening by free carriers or by a nearby defect of the other sign. The initial-state part is from the Kohn–Sham core level in the ground state, and the screening part is the rest, which is negative where the electrons screen the hole better than at the reference. The final state is the one that an SCF with a closed shell reached, and there are no satellites, widths or intensities. Few atoms lie beside a dilute defect, so a shift doesn't show that its peak could be seen. A small v is a vacancy.", "lab_check": "This method missed its lab check, whose mark was a mean miss of 25%. On 36 shifts of a host's atom with one or two known bonds changed, r²SCAN's mean miss was 0.63 eV, or 56% of the measured shifts' mean size (59% in HSE06 and 52% in PBEsol). Of the 34 that were measured at 0.3 eV or more, it gave 33 the right sign and 1 almost no shift, but it gave the smaller shift of Si–H in silicon the wrong sign. All are lines of O, C, Si, Ge or As, so no metal's line was checked, and none was measured at a lone defect in a bulk crystal. They are of the same bond at a surface, at an interface or in a film, where its strain, screening and charge differ. Our shift was too large in 13 of the 14 where our defect was charged (mostly O–H), and too small in 15 of the 22 where it was neutral. On 6 shifts between two forms of a guest, mostly in heavily doped or implanted samples, r²SCAN's mean miss was 2.55 eV (89%), with every sign right. Most of that miss is from two shifts in SiO₂ between forms of opposite charge, which it made about 2.5 times too large.", "known_error": "In our tests in r²SCAN, a cell about twice as large moved 35 shifts at 16 charged defects by a mean 0.02 eV (1.5% of their mean size) and at most 0.08, and 12 shifts at 6 neutral ones by a mean 0.04 eV (6%) and at most 0.15, at a deep defect in silicon. A cutoff of 600 eV with harder PAW files for the light elements moved 20 shifts by a mean 0.01 eV (0.7%). Like atoms' core levels in the perfect cells differ by up to 0.04 eV, and mostly by under 0.01, so a shift of under 0.1 eV means little. Searching 47 defects again, with three times the random moves, found a state that was over 0.1 eV lower at 5 of their 154 stable charges (3%), all in oxides.", "notes": ["A list of an atom's neighbours stops at twelve or fourteen, and may skip mere contacts, so more atoms can lie within its range of lengths.", "In our tests on a few gas molecules, the frozen core of this PAW file for Si made Si 2p shifts about 10% larger than all-electron ΔSCF's in PySCF with bonds to F or Cl, and about 20% with bonds to O."], "lines": [{"line": "Ru 3d", "atom": "Ru1", "which": "the defect's own Ru", "neighbours_in_r²SCAN": "6 Si at 2.16 to 2.65 Å and 6 C at 2.19 to 2.22 Å", "Bader_charge_in_r²SCAN_e": -0.02, "against": "the line of Ru_Si(0) in the same crystal", "shift_eV": {"r²SCAN": 1.54, "HSE06": 1.62, "PBEsol": 1.51}, "agreement_between_methods": "The three methods agree on the sign. They span 0.11 eV, or 7% of their mean size.", "parts_in_r²SCAN_eV": {"initial_state": 1.41, "screening": 0.13}, "alignment_and_images_included_in_r²SCAN_eV": 0.78, "reference_sites_in_r²SCAN": [{"neighbours": "4 C at 1.98 to 2.01 Å", "Bader_charge_e": 0.7}]}, {"line": "Si 2p", "atom": "Si4", "which": "the Si whose bonds the defect changes most, or one of several such, which is on or near a site of its own, 2.2 Å from the nearest part of the defect", "neighbours_in_r²SCAN": "4 C at 1.77 to 2.01 Å and 1 Ru at 2.16 Å", "Bader_charge_in_r²SCAN_e": 2.66, "against": "the line of Si on the same kind of site in the perfect crystal", "shift_eV": {"r²SCAN": 1.37, "HSE06": 1.47, "PBEsol": 1.31}, "shift_from_the_mean_line_of_all_its_sites_eV": {"r²SCAN": 1.39, "HSE06": 1.49, "PBEsol": 1.33}, "agreement_between_methods": "The three methods agree on the sign. They span 0.16 eV, or 12% of their mean size.", "parts_in_r²SCAN_eV": {"initial_state": 1.55, "screening": -0.18}, "alignment_and_images_included_in_r²SCAN_eV": 0.79, "reference_sites_in_r²SCAN": [{"share": 0.5, "neighbours": "4 C at 1.88 to 1.89 Å", "Bader_charge_e": 2.74, "shift_from_the_mean_eV": -0.02}, {"is_this_atom's": true, "share": 0.5, "neighbours": "4 C at 1.89 to 1.90 Å", "Bader_charge_e": 2.73, "shift_from_the_mean_eV": 0.02}]}, {"line": "C 1s", "atom": "C9", "which": "the C whose bonds the defect changes most, or one of several such, which is on or near a site of its own, 2.2 Å from the nearest part of the defect", "neighbours_in_r²SCAN": "4 Si at 1.90 to 2.00 Å and 1 Ru at 2.22 Å", "Bader_charge_in_r²SCAN_e": -2.45, "against": "the line of C on the same kind of site in the perfect crystal", "shift_eV": {"r²SCAN": 1.51, "HSE06": 1.57, "PBEsol": 1.49}, "shift_from_the_mean_line_of_all_its_sites_eV": {"r²SCAN": 1.54, "HSE06": 1.59, "PBEsol": 1.51}, "agreement_between_methods": "The three methods agree on the sign. They span 0.08 eV, or 5% of their mean size.", "parts_in_r²SCAN_eV": {"initial_state": 1.75, "screening": -0.24}, "alignment_and_images_included_in_r²SCAN_eV": 0.79, "reference_sites_in_r²SCAN": [{"share": 0.5, "neighbours": "4 Si at 1.88 to 1.90 Å", "Bader_charge_e": -2.73, "shift_from_the_mean_eV": -0.03}, {"is_this_atom's": true, "share": 0.5, "neighbours": "4 Si at 1.89 Å", "Bader_charge_e": -2.73, "shift_from_the_mean_eV": 0.03}]}], "structure_in_r²SCAN": {"shape": "One Ru lies between the sites, with 6 Si at 2.16 to 2.65 Å and 6 C at 2.19 to 2.22 Å.", "largest_force_eV_per_Å": 0.02, "triplet_above_the_closed_shell_at_this_structure_and_k_point_eV": 2.21, "nearest_and_most_shifted_atoms": {"columns": "atom, x, y and z (Å from the defect's middle), Bader charge (e), and initial-state shift (eV; C 1s, Ru 3d and Si 2p) from its own site in the perfect crystal, or for one of the defect's own atoms from its reference", "rows": ["Ru1 0.000 0.000 0.000 -0.02 +1.41", "Si2 -1.754 1.006 -0.762 +2.67 +1.54", "Si3 -0.006 -2.023 -0.761 +2.67 +1.54", "Si4 1.751 1.014 -0.762 +2.66 +1.55", "C5 1.560 0.903 1.237 -2.55 +1.53", "C6 -1.565 0.903 1.236 -2.55 +1.54", "C7 -0.006 -1.805 1.239 -2.55 +1.53", "C8 1.549 -0.898 -1.310 -2.45 +1.74", "C9 0.000 1.791 -1.311 -2.45 +1.75", "C10 -1.553 -0.896 -1.311 -2.46 +1.74", "Si11 1.591 -0.920 1.896 +2.73 +1.03", "Si12 -0.001 1.842 1.897 +2.73 +1.03", "Si13 -1.598 -0.922 1.898 +2.73 +1.03", "Si14 3.097 -1.788 -0.664 +2.73 +0.72", "Si15 -0.001 3.578 -0.662 +2.73 +0.72", "Si16 -3.101 -1.791 -0.663 +2.73 +0.74"]}, "references": {"Ru_Si(0)": "One Ru lies on a 4-fold site of Si, with 4 C at 1.98 to 2.01 Å. The site of Si that holds Ru is of kind 2 of 2, which has 4 C at 1.89 to 1.90 Å in the perfect crystal."}, "primitive_cell_Å": ["3.0779 0.0000 0.0000", "-1.5390 2.6655 0.0000", "0.0000 0.0000 10.0772"], "supercell_matrix": [[0, 4, 0], [2, -1, -1], [-5, -2, 0]], "nearest_image_Å": 12.3}, "run_times": ["r²SCAN relaxation in VASP, with core levels and a triplet's single point (161 atoms): 648 s on 16 vCPUs (AMD EPYC).", "r²SCAN relaxation of the perfect cell in VASP, with core levels and Bader charges (160 atoms): 369 s on 16 vCPUs (AMD EPYC).", "r²SCAN relaxation in VASP, with core levels, a triplet's single point and Bader charges (160 atoms): 505 s on 16 vCPUs (AMD EPYC).", "r²SCAN single point in VASP, and its Bader charges in critic2, 3 runs (160 to 161 atoms): 200 to 235 s each on 16 vCPUs (AMD EPYC, Intel Xeon).", "r²SCAN single points without a core hole and with each, in VASP, from a semilocal warm-up, 4 runs (160 to 161 atoms): 379 to 1,033 s each on 16 vCPUs (AMD EPYC, Intel Xeon).", "HSE06 single point without a core hole, in VASP, from a semilocal warm-up, 3 runs (160 to 161 atoms): 457 to 676 s each on 16 vCPUs (AMD EPYC).", "HSE06 single point with a core hole, in VASP, from a semilocal warm-up, 8 runs (160 to 161 atoms): 397 to 977 s each on 16 vCPUs (AMD EPYC, Intel Xeon).", "PBEsol single points without a core hole and with each, in VASP, from a semilocal warm-up, 4 runs (160 to 161 atoms): 191 to 328 s each on 16 vCPUs (AMD EPYC).", "PBEsol single point without a core hole, in VASP, from a semilocal warm-up (160 atoms): 72 s on 16 vCPUs (AMD EPYC)."]}